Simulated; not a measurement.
{"capacitor": "A film of tetragonal (P4mm) BaTiO₃ (001), 17 cation planes thick, ending in BaO, at the polar bulk's lattice, between Ir(001) electrodes", "model": "It's a periodic stack at 0 K, which starts as one domain with abrupt, coherent interfaces, though the search may move their outermost anions. One slab of the electrode joins the film's top to the next image's bottom, which shorts the capacitor. The cell's area is 15.7 Å², each plane has 1 of the film's cations, and the electrodes are strained onto it. All but three planes at each face of the film move sideways as one, so in its middle the octahedra can't tilt, nor the film polarise in its plane. Each electrode is centred on the fourfold axis of a simple perovskite's cell, and the stack is held to whatever symmetry it has.", "method": "Plane-wave PAW DFT in VASP 6.6.1 at 520 eV, with 6 irreducible k-points, Gaussian smearing of 0.15 eV and no spin. For each face the learned potential PET-MAD proposed structures, from the registries that keep a simple perovskite's fourfold axis, at one orientation of the electrode. Where it found several low ones, they were ranked by three DFT steps each, in a film of 9 cation planes whose middle was held as in the bulk. The whole stack's atoms and its third cell vector were then relaxed in r²SCAN+rVV10, with PET-MAD proposing the steps. Every other method is a single point on that structure. A barrier is the distance from the Fermi level to the film's band edge, extrapolated to its outermost cations along the straight line of the electrostatic potential at its middle's atoms, whose slope is the field. In a polar (001) fluorite that line is fitted with a tail from each face, which falls to 31% a plane, so its field is the one that the middle would have without the faces' distortions. r²SCAN+rVV10's edges are those of a crystal that repeats the film's middle, on a Γ-centred mesh and without spin–orbit coupling. Each other method's edges are those, moved by its difference from r²SCAN+rVV10 in the bulk. r²SCAN+rVV10, PBEsol, LDA and RPBE, whose gaps are too small, are each self-consistent in the whole stack, as is TASK, whose gap is wider. The values with HSE06's edges keep r²SCAN+rVV10's potential and Fermi level in the stack. The polarisation is the Berry phase of the crystal that repeats the middle, and the displacement field adds the electrons' response to the film's field, by PBEsol's optical permittivity. A layer's offset is null where it lacks a fifth or more of the bulk's anions. A contact is a pair within 1.2 times the sum of its covalent radii, and isn't a bond where anions lie between two metals.", "known_errors": "These ideal interfaces miss our marks against measured ones, which are rough, oxidised and full of defects. Our 52 barriers with HSE06's edges are a mean of 0.6 eV (28%) off, counting three that we couldn't calculate as wholly wrong, and their changes between electrodes 0.47 eV (94%), with 71% of signs right. In GaN the Fermi level always came out too near the valence band, by up to 1.2 eV. In our own tests, HSE06 in the whole stack differed from its edges alone by a mean of 0.15 eV, and by up to 0.7 (25%). An electrode twice as thick moved two stacks' barriers by up to 0.07 eV (3%), and Quantum ESPRESSO matched VASP's PBEsol barriers to a mean of 0.01 eV (under 1%). The barriers' changes on switching also miss our mark. Eight are a mean of 0.7 eV (130%) from measured ones, which is worse than guessing no change. SrRuO₃'s screening length on BaTiO₃ is 2.1 and 3.4 times two measured ones. An electrode twice as thick moved two stacks' changes by 0.05 eV (14 and 10%). Faces of nearly the same energy can have very different barriers, and the search can miss a lower one. Between HfO₂, Hf₀.₅Zr₀.₅O₂ and ZrO₂ on one electrode, beyond the usual shift between those films, 30% of the barriers differed by over 0.25 eV (14% of their mean), and the worst by 2.5 eV, which can reverse the change on switching. So such a difference may come from the face that was found, and not from the film or electrode.", "numerical_checks": "The relaxation took 6 DFT points, and left a largest force of 0.032 eV/Å. A single point with spin ended with no moment over 0.05 µB. A finer k-mesh moves PBEsol's barriers by up to 0.071 eV (3.9% of its gap), and the voltage across the film from 0.897 to 0.881 V (by 2%).", "doubts": ["Some of these results are doubtful; see the notes after them."], "the_film's_bulk": {"lattice": "stress-free", "atoms_in_its_cell": 5, "that_cell's_r²SCAN+rVV10_edges_A": [3.965, 3.965, 4.061], "angles_deg": [90.0, 90.0, 90.0], "gaps_eV": {"r²SCAN+rVV10": 2.23, "PBEsol": 1.83, "LDA": 1.78, "RPBE": 1.91, "TASK": 2.62, "HSE06": 3.33}, "the_polar_phase's_r²SCAN+rVV10_polarisation_across_the_film_uC_per_cm2": 34.4, "its_PBEsol_optical_permittivity": 5.65}, "the_electrodes": {"crystal": "fcc Ir", "face": "Ir(001)", "r²SCAN+rVV10_bulk_a_b_c_A": [3.847, 3.847, 3.847], "principal_strains_to_fit_the_film_percent": [3.1, 3.1], "atomic_planes": 5, "atoms_in_its_first_plane": {"Ir": 2}}, "on_switching": {"about": "The downward state is the upward one inverted. Each electrode keeps one registry in both polarities, but its bonding can change. The effective screening length is ε₀ times the barrier's change over the displacement field's, and is negative where that bonding outweighs the imperfect screening."}, "polarised_upwards": {"outcome": "It stays polar, with 123% of the bulk's polarisation across its middle.", "between_the_outermost_cation_planes_A": 32.78, "barriers_at_the_bottom_and_top_eV": {"HSE06's edges on r²SCAN+rVV10's line-up": {"for_electrons": [0.1, 1.19], "for_holes": [3.25, 2.16]}, "r²SCAN+rVV10": {"for_electrons": [-0.29, 0.8], "for_holes": [2.53, 1.44]}, "PBEsol": {"for_electrons": [-0.3, 0.6], "for_holes": [2.14, 1.24]}, "LDA": {"for_electrons": [-0.29, 0.5], "for_holes": [2.08, 1.3]}, "RPBE": {"for_electrons": [-0.28, 0.64], "for_holes": [2.21, 1.28]}, "TASK": {"for_electrons": [-0.28, 0.97], "for_holes": [2.92, 1.67]}, "PBEsol_on_a_finer_k-mesh": {"for_electrons": [-0.23, 0.66], "for_holes": [2.07, 1.19]}}, "r²SCAN+rVV10_in_the_middle": {"upward_polarisation_of_its_structure_at_no_field_uC_per_cm2": 42.2, "upward_displacement_field_uC_per_cm2": 43.9, "strain_across_the_film_percent": 0.9}, "r²SCAN+rVV10_cation_planes_from_the_bottom": {"height_A": [0.0, 2.08, 4.06, 6.18, 8.16, 10.27, 12.26, 14.37, 16.36, 18.47, 20.46, 22.57, 24.55, 26.66, 28.66, 30.78, 32.78], "cations'_offset_above_their_layer's_anions_A": [0.52, 0.17, 0.18, 0.18, 0.17, 0.18, 0.18, 0.18, 0.17, 0.18, 0.18, 0.18, 0.18, 0.17, 0.18, 0.16, 0.21], "that_offset_in_the_bulk_A": [0.13, 0.14, 0.13, 0.14, 0.13, 0.14, 0.13, 0.14, 0.13, 0.14, 0.13, 0.14, 0.13, 0.14, 0.13, 0.14, 0.13], "states_at_the_Fermi_level_per_eV_and_cation": [0.036, 0.086, 0.001, 0.036, 0.00025, 0.0022, 1.4e-05, 6.2e-05, 4.4e-07, 3.2e-06, 6.1e-08, 2.3e-05, 1.7e-06, 0.00034, 0.00012, 0.0065, 0.015], "cations'_mean_Bader_charge_e": [1.48, 2.25, 1.57, 2.28, 1.57, 2.28, 1.57, 2.28, 1.57, 2.28, 1.57, 2.28, 1.57, 2.28, 1.57, 2.26, 1.54]}, "r²SCAN+rVV10_interfaces": {"bottom": {"outermost_cations_to_the_electrode's_first_plane_A": 2.71, "that_plane's_buckling_A": 0.27, "outermost_non-metals'_heights_beyond_those_cations_A": {"O": [0.52]}, "contacts_from_the_film_to_the_electrode": [{"pair": "O–Ir", "per_nm2": 6.4, "shortest_and_mean_A": [2.06, 2.06]}, {"pair": "Ba–Ir", "per_nm2": 31.8, "shortest_and_mean_A": [2.85, 3.62]}], "Bader_charge_of_the_electrode's_nearer_half_e_per_nm2": 0.36, "outermost_non-metals'_mean_Bader_charges_e": {"O": -1.18}, "search": "PET-MAD relaxed 4 structures, and DFT tried 2. In J/m² over the chosen one, as the mean of both polarities, they had 0.00, 0.47 in r²SCAN+rVV10, roughly, and 0.00, 0.15 on PET-MAD."}, "top": {"outermost_cations_to_the_electrode's_first_plane_A": 3.23, "that_plane's_buckling_A": 0.04, "outermost_non-metals'_heights_beyond_those_cations_A": {"O": [-0.21]}, "contacts_from_the_film_to_the_electrode": [{"pair": "Ba–Ir", "per_nm2": 31.8, "shortest_and_mean_A": [3.25, 4.06]}], "Bader_charge_of_the_electrode's_nearer_half_e_per_nm2": -1.88, "outermost_non-metals'_mean_Bader_charges_e": {"O": -1.22}, "search": "PET-MAD relaxed 4 structures, and DFT tried 2. In J/m² over the chosen one, as the mean of both polarities, they had 0.00, 0.47 in r²SCAN+rVV10, roughly, and 0.00, 0.15 on PET-MAD."}}, "r²SCAN+rVV10_structure": {"formula": "Ba9O25Ti8Ir10", "cell_A": [[3.965, 0.0, 0.0], [0.0, 3.965, 0.0], [0.0, 0.0, 46.071]], "atoms_x_y_z_A": "Ir 1.98 3.97 -4.51; Ir 3.97 1.98 -4.51; Ir 3.97 3.97 -2.85; Ir 1.98 1.98 -2.58; O 1.98 1.98 -0.52; Ba 3.97 3.97 0.00; O 1.98 3.97 1.91; O 3.97 1.98 1.91; Ti 1.98 1.98 2.08; O 1.98 1.98 3.88; Ba 3.97 3.97 4.06; O 1.98 3.97 6.00; O 3.97 1.98 6.00; Ti 1.98 1.98 6.18; O 1.98 1.98 7.99; Ba 3.97 3.97 8.16; O 1.98 3.97 10.10; O 3.97 1.98 10.10; Ti 1.98 1.98 10.27; O 1.98 1.98 12.08; Ba 3.97 3.97 12.26; O 1.98 3.97 14.20; O 3.97 1.98 14.20; Ti 1.98 1.98 14.37; O 1.98 1.98 16.18; Ba 3.97 3.97 16.36; O 1.98 3.97 18.29; O 3.97 1.98 18.29; Ti 1.98 1.98 18.47; O 1.98 1.98 20.28; Ba 3.97 3.97 20.46; O 1.98 3.97 22.39; O 3.97 1.98 22.39; Ti 1.98 1.98 22.57; O 1.98 1.98 24.38; Ba 3.97 3.97 24.55; O 1.98 3.97 26.49; O 3.97 1.98 26.49; Ti 1.98 1.98 26.66; O 1.98 1.98 28.47; Ba 3.97 3.97 28.66; O 1.98 3.97 30.61; O 3.97 1.98 30.61; Ti 1.98 1.98 30.78; O 1.98 1.98 32.56; Ba 3.97 3.97 32.78; Ir 1.98 1.98 35.98; Ir 3.97 3.97 36.02; Ir 1.98 3.97 37.75; Ir 3.97 1.98 37.75; Ir 3.97 3.97 39.65; Ir 1.98 1.98 39.67"}}, "notes_on_the_results": {"doubts": ["In this stack, in r²SCAN+rVV10 a band edge at a face is past the Fermi level, so carriers have spilled into the film. "]}, "run_times": ["r²SCAN+rVV10 relaxation of the film's bulk crystal in VASP (5 atoms): 494 s on 32 vCPUs (AMD EPYC).", "r²SCAN+rVV10, PBEsol, LDA, RPBE, TASK band edges of the film's bulk crystal in VASP (5 atoms): 51 s on 32 vCPUs (AMD EPYC).", "HSE06 band edges of the film's bulk crystal in VASP (5 atoms): 881 s on 32 vCPUs (AMD EPYC).", "r²SCAN+rVV10 Berry phases and PBEsol optical permittivity of the film's bulk crystal in VASP (5 atoms): 1,003 s on 32 vCPUs (AMD EPYC).", "r²SCAN+rVV10 relaxation of an electrode's bulk crystal in VASP (4 atoms): 359 s on 16 vCPUs (AMD EPYC).", "search for an interface's structure with the learned potential PET-MAD, 2 runs (27 atoms): 24 to 25 s each on 8 vCPUs (AMD EPYC).", "first relaxation of a capacitor with the learned potential PET-MAD, 3 runs (32 to 52 atoms): 10 to 12 s each on 8 vCPUs (Intel Xeon).", "r²SCAN+rVV10 relaxation of a capacitor in VASP, with steps from PET-MAD, 3 runs (32 to 52 atoms): 389 to 940 s each on 32 vCPUs (AMD EPYC, Intel Xeon).", "r²SCAN+rVV10 single point of a capacitor in VASP, with Bader charges by critic2 (52 atoms): 486 s on 32 vCPUs (AMD EPYC).", "PBEsol, LDA, RPBE single points of a capacitor in VASP (52 atoms): 265 s on 32 vCPUs (Intel Xeon).", "PBEsol single point of a capacitor in VASP (52 atoms): 292 s on 32 vCPUs (AMD EPYC).", "r²SCAN+rVV10 single point of a capacitor with spin in VASP (52 atoms): 924 s on 32 vCPUs (AMD EPYC).", "TASK single point of a capacitor in VASP (52 atoms): 395 s on 32 vCPUs (AMD EPYC).", "r²SCAN+rVV10 band edges and Berry phase of a crystal that repeats the film's middle in VASP (5 atoms): 84 s on 32 vCPUs (AMD EPYC)."]}